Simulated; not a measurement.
{"formula": "Ca2ZnN2", "space_group": "C2/m", "property": "band gap", "method": {"name": "HSE06, without phonons or spin–orbit coupling, but for the values that name the coupling", "program": "dft", "known_error": "In our tests on 150 semiconductors to which it gave 1 to 4 eV, HSE06 missed the measured gap by 0.3 eV on average, and was up to about 1 eV too narrow in ionic ones."}, "structure": {"cell": {"a": 11.145, "b": 4.897, "c": 7.097, "beta": 122.49}, "sites": [["Ca", "4i", 0.0483, 0, 0.2596], ["Ca", "4i", 0.333, 0, 0.9421], ["Zn", "4i", 0.3606, 0, 0.3704], ["N", "4i", 0.1794, 0, 0.0918], ["N", "4i", 0.4653, 0, 0.6912]], "relaxed_in": "r²SCAN", "starting_structure": "a calculated one from the Alexandria database"}, "values": {"band_gap_eV": 1.31, "gap_type": "direct", "valence_top_at": "Γ", "conduction_bottom_at": "Γ", "least_direct_gap_eV": 1.31, "band_gap_with_spin_orbit_eV": 1.31}, "measured": ["Measured on Ca2ZnN2 (crystalline Ca2ZnN2, I4/mmm): band gap 1.6 eV (powder).", "Measured on Ca2ZnN2 (I4/mmm): optical gap 1.6 eV (roughly, an indirect gap, at 300 K, by diffuse reflectance, on a polycrystal).", "Measured on Ca2ZnN2 (crystalline Ca2ZnN2, I4/mmm): smallest direct gap 1.9 eV (powder)."], "ground_state": {"method": "r²SCAN", "program": "dft", "energy_above_hull_meV_per_atom": 100, "band_gap_eV": 0.8, "magnetic_order": "none"}, "notes_on_the_results": {"notes": ["Spin–orbit coupling doesn't change the gap in r²SCAN on this structure, and so is taken not to change HSE06's.", "The remaining notes are on the crystal's structure and ground state.", "The crystal lies 100 meV per atom above another structure of this formula, a measured one (COD 1005002) in space group I4/mmm."]}, "run_times": {"this_property": ["HSE06 single point with band energies (10 atoms, 108 k-points, bands at 7 k-points): 31 s on 16 vCPUs (Intel Xeon).", "r²SCAN+SOC single point with band energies (10 atoms, 96 k-points, with a search for the band edges over many further k-points): 17 s on 16 vCPUs (Intel Xeon).", "Together these used 13 vCPU-minutes.", "Of these, the runs added for a study of the band edges with spin–orbit coupling (methods run: r²SCAN+SOC) used 4.5 vCPU-minutes.", "A calculation may also rest on runs that weren't added for it."]}}